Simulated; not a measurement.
{"formula": "BaMgTe2", "space_group": "Pnma", "property": "point defect", "of": {"defect": "I on Te's site", "site": ["Te", "4c", 0.1259, 0.25, 0.7535]}, "method": {"name": "HSE06 supercell at one k-point, with the atoms held where r²SCAN+rVV10 left them after a search in PBEsol, and corrected for its size", "program": "VASP 6.6.1, with our DFT code for the band gap and the permittivities, and pydefect 0.10.1 for the correction"}, "notes": ["Charges from +1 to −1 were calculated, in a supercell of 64 atoms whose images lie 12.2 Å apart. There, at one mean-value k-point, away from Γ, VASP relaxed twelve defect structures with PBEsol, and then, with r²SCAN+rVV10, the best at each charge that the defect held. A relaxation stops, often at its first step in the second functional, once it is predicted to gain under 4 meV more in the first or 8 meV in the second, and that gain is counted. One that runs out of steps may have up to 50 meV left. The size correction (after Kumagai and Oba) uses a static permittivity of 11 to 25 by axis. Of two sites it is on the one that is lowest at a charge of +1, by 0.26 eV in PBEsol. Its other charges were started only there, and on another site its levels may differ.", "Only the nearest neighbours are listed, so longer bonds may be left out.", "A shallow level's depth isn't the hybrid's own, since the model takes its mass and permittivity from the study in r²SCAN.", "The remaining notes are on the crystal's structure and ground state.", "The gap in r²SCAN+rVV10 is typically 20 to 30% too narrow, by our tests.", "With spin–orbit coupling a gap in r²SCAN+rVV10 is usually too narrow, so it needn't be nearer the real one than the gap without."], "caution": "Some of these results are doubtful; see the notes after them.", "values": {"host_band_gap_eV": 1.95, "stable_charges": [1, 0], "transition_levels": [{"charges": "+1/0", "above_valence_band_eV": 1.93, "below_conduction_band_eV": 0.02, "kind": "shallow donor"}]}, "structure": {"cell": {"a": 8.009, "b": 4.632, "c": 14.987}, "sites": [["Ba", "4c", 0.1248, 0.25, 0.1408], ["Mg", "4c", 0.4112, 0.25, 0.8927], ["Te", "4c", 0.1259, 0.25, 0.7535], ["Te", "4c", 0.2201, 0.25, 0.4765]], "relaxed_in": "r²SCAN+rVV10", "starting_structure": "a calculated one from the Alexandria database"}, "ground_state": {"method": "r²SCAN+rVV10", "program": "our DFT code", "energy_above_hull_meV_per_atom": 37, "magnetic_order": "none"}, "notes_on_the_results": {"notes": ["VASP then ran HSE06 on two of the defect's structures and on the perfect cell, with the atoms held. Those are the states that were stable in r²SCAN or might become so, and the hybrid hasn't tested any other charge. The valence-band top is the perfect cell's highest level, moved by r²SCAN's step from its k-point to the true top, and the gap of 1.9 eV is HSE06's by our DFT code. These values leave out spin–orbit coupling, which narrows the ground state's gap by 0.12 eV.", "As the Fermi level rises through the gap, the defect's charge goes from +1 to 0. (+1/0) is shallow: no deeper state of its electron was found, and a hydrogen-like model with a calculated band mass of 0.41 free-electron masses binds it by roughly 0.016 eV. No negative state was found to be stable in the gap.", "Counting from the valence-band top, the study from r²SCAN+rVV10's energies, in the same gap, has (+1/0) shallow, about 0.016 eV from the conduction-band bottom by a hydrogen-like model.", "At a charge of +1, it has 2 Mg at 2.87 to 3.58 Å and 4 Ba at 3.55 to 3.58 Å, where Te had 2 Mg at 2.79 to 3.09 Å and 4 Ba at 3.45 to 3.49 Å.", "In HSE06 some of the charge is in a band at a charge of 0, so that state is left out.", "At a charge of −1 the extra electrons spread widely from each of the search's usual starting structures that settled in PBEsol, whose conduction band lies too low. So four distorted starting structures were relaxed again at a k-point where that band lies 0.38 eV higher. The lowest structure that kept those electrons localised was relaxed in r²SCAN+rVV10 at the usual k-point, and kept them there too.", "These further numbers aren't settled. A state at a charge of 0 isn't counted, since some of the charge is in a band. If it is counted, then by HSE06's own states, at +1 and 0, (+1/0) lies 0.17 eV inside the conduction band. The energy of so spread an electron depends on the cell. At its one k-point, the perfect crystal's lowest empty level lies 0.34 eV above the conduction-band bottom, and the electron gains up to 0.06 eV by exchange with itself."], "on_the_method": {"known_error": "Twenty donors' levels were 0.13 eV from measured ones on average, but the eight deeper than 0.1 eV were 0.3 off and the worst 1.2."}}, "run_times": {"this_property": ["Our DFT code, r²SCAN single point, 2 runs (16 atoms): 25 s (24 k-points) and 34 s (72 k-points) on 4 vCPUs (Intel Xeon).", "Our DFT code, r²SCAN single point with band energies (16 atoms, 24 k-points, bands at 86 k-points): 40 s on 4 vCPUs (Intel Xeon 6975P-C).", "Our DFT code, r²SCAN single point with band energies (16 atoms, 24 k-points, bands at 7 k-points): 5 s on 16 vCPUs (AMD EPYC).", "Our DFT code, HSE06 single point (16 atoms, 30 k-points): 90 s on 32 vCPUs (AMD EPYC).", "Our DFT code, r²SCAN single point with band energies (16 atoms, 32 k-points, bands at 4 k-points): 21 s on 4 vCPUs (AMD EPYC).", "Our DFT code, r²SCAN DFPT Γ-point phonons, permittivity and Born charges with their ground state (16 atoms, 30 k-points, further k-points of its own for the field's response): 86 s on 16 vCPUs (AMD EPYC).", "pydefect, finite-size charge corrections, 13 runs: 2 to 4 s each on 4 vCPUs (Intel Xeon), summing to 32 s.", "Its runs, timed or not, include those on the perfect crystal, and the semilocal search for the defect's structures."]}}